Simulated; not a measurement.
{"formula": "NaBO2", "space_group": "R-3c", "property": "relaxed structure and formation energy", "method": {"name": "r²SCAN", "program": "our DFT code", "known_error": "On oxides and halides in our tests, it missed measured formation enthalpies by 0.07 eV per atom and volumes by 1% on average. Its competing phases and elements may have used any of our builds. Put on one zero, their energies agreed within 0.13 meV per atom in nine of ten, but about one magnetic run in fifty ended in another state."}, "notes": ["A learned potential took the relaxation's first steps, and DFT finished it. No distortion of lower symmetry was looked for, except any that an order of spins or orbitals brings, so the crystal may be unstable against one.", "The hull is built from a list of measured and predicted phases of these elements, in the same method. Most of those were relaxed by a learned potential and then loosely by DFT, which in a few left the potential's cell as it was.", "A label such as O1 counts that element's sites, in the structure's order.", "The formation energy is relative to bcc Na, α-rhombohedral B and O₂ molecules.", "The gap in r²SCAN is typically 20 to 30% too narrow, by our tests."], "structure": {"cell": {"a": 11.861, "c": 6.346}, "sites": [["Na", "18e", 0.4376, 0, 0.25], ["B", "18e", 0.1213, 0, 0.25], ["O", "18e", 0.2315, 0, 0.25], ["O", "18e", 0.8834, 0, 0.25]], "relaxed_in": "r²SCAN", "before_relaxation": {"source": "a calculated one from the Materials Project", "space_group": "R-3c", "cell": {"a": 11.839, "c": 6.311}, "sites": [["Na", "18e", 0.4368, 0, 0.25], ["B", "18e", 0.1218, 0, 0.25], ["O", "18e", 0.2323, 0, 0.25], ["O", "18e", 0.8832, 0, 0.25]]}}, "values": {"formation_energy_eV_per_atom": -2.435, "energy_above_hull_meV_per_atom": 0, "cohesive_energy_eV_per_atom": 5.67, "band_gap_eV": 4.91, "gap_is_direct": true, "least_direct_gap_eV": 4.91, "density_g_per_cm3": 2.54, "volume_Å3_per_atom": 10.74, "magnetic_order": "none", "dimensions_of_bonding": 3, "is_polar": false, "nearest_neighbours_Å": {"B–O": 1.31, "Na–O": 2.44}, "neighbours": {"Na": "7 O (3 at 2.44, 2 at 2.47 and 2 at 2.58 Å)", "B": "3 O (1 at 1.31 and 2 at 1.41 Å)", "O1": "1 B at 1.31 Å and 5 Na (3 at 2.44 and 2 at 2.58 Å)", "O2": "2 B at 1.41 Å (124° apart) and 2 Na at 2.47 Å"}, "shortest_distances_of_other_pairs_Å": {"Na–B": 2.83, "Na–Na": 3.01}, "lowest_mixture_of_other_formulas": [{"formula": "Na2B4O7", "space_group": "P-1", "share_of_atoms": 0.542, "formation_energy_eV_per_atom": -2.533, "structure_is_from": "the Materials Project"}, {"formula": "Na4B2O5", "space_group": "C2/c", "share_of_atoms": 0.458, "formation_energy_eV_per_atom": -2.263, "structure_is_from": "the Materials Project"}], "energy_above_that_mixture_meV_per_atom": -27}, "measured": ["The measured melting point is 1239 K (quoted by Kochkarov et al., Atlantis Highlights in Material Sciences and Technology, 2019).", "The measured heat capacity is 16.48 J/(K·mol of atoms), at 298.15 K (quoted by the CRC Handbook of Chemistry and Physics, 2000).", "The measured standard entropy is 18.38 J/(K·mol of atoms), at 298.15 K (quoted by the CRC Handbook of Chemistry and Physics, 2000).", "Measured: density 2464 kg/m³ (298 K).", "Measured: density 2.464 g/cm³ (hexagonal).", "Measured: formation enthalpy -975.7 kJ/mol (298 K).", "Measured: formation enthalpy -977 kJ/mol (298 K).", "Measured: formation enthalpy -2.531 eV/atom (298 K).", "Measured: volume 11.08 Å³/atom (diffraction)."], "notes_on_the_results": {"notes": ["Through its 7 O, Na shares faces with 2 Na, edges with 6 Na and 2 B, and corners with 4 Na and 5 B. Through its 3 O, B shares edges with 2 Na, and corners with 5 Na and 2 B (B–O–B 124°).", "An estimate puts this formula's other structure higher. It rests on a stored DFT result in ABINIT's r²SCAN, shifted by a fit to the scale of our DFT code's r²SCAN. Only the shift depends on a structure that a learned potential relaxed. The nearest is in space group I-42d, and is estimated to lie about 70 meV per atom higher.", "The relaxed crystal is itself among the listed phases, one from the Materials Project, and the Materials Project or the COD lists a sample in its space group.", "No moments survive from a start with parallel spins.", "The band gap is direct, at Γ."]}, "run_times": {"relaxation_and_ground_state": ["The learned potential PET-MAD, first guess at the structure, which DFT may not use (24 atoms): 12 s on 4 vCPUs (Intel Xeon).", "Our DFT code, r²SCAN single point, 2 runs (24 atoms): 16 s (54 k-points, spin-polarised) and 33 s (175 k-points) on 4 vCPUs.", "Our DFT code, r²SCAN relaxation (24 atoms, 54 k-points, 5 steps): 8 s on 4 vCPUs (AMD EPYC 9R45).", "Our DFT code, r²SCAN single point with band energies, 2 runs (24 atoms, 54 k-points): 6 s (bands at 3 k-points) and 18 s (bands at 48 k-points) on 4 vCPUs.", "Together these used 6.2 vCPU-minutes."]}}